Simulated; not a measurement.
{"formula": "Ba3SnO5", "space_group": "I4/mcm", "property": "elastic stiffness", "method": {"name": "r²SCAN, from the stresses under strains of about 1% with the atoms relaxed, at 0 K", "program": "dft", "known_error": "In our tests of r²SCAN on semiconductors and insulators without moments, the bulk modulus was typically 6% from the measured one (167 crystals), and the shear modulus 4%, mostly too high (57)."}, "notes": ["The constants are the independent ones, in Voigt's notation, with x along a and y in the plane of a and b.", "The first three moduli are a polycrystal's, as Hill's means of Reuss's and Voigt's bounds, and they give the sound speeds and the Debye temperature. The hydrostatic bulk modulus is a single crystal's, in the limit of zero pressure. The minimum conductivity is Cahill's estimate of what vibrations alone would carry in the same solid fully disordered, at high temperature, and isn't the crystal's.", "An elastically stable crystal can still have unstable vibrations.", "The values leave out spin–orbit coupling.", "The remaining notes are on the crystal's structure and ground state.", "The gap of an oxide of Zn, Cd, In or tetravalent Sn in r²SCAN is often half the real one."], "structure": {"cell": {"a": 7.317, "c": 12.409}, "sites": [["Ba", "4a", 0, 0, 0.25], ["Ba", "8h", 0.1812, 0.6812, 0], ["Sn", "4b", 0, 0.5, 0.25], ["O", "4c", 0, 0, 0], ["O", "16l", 0.1474, 0.6474, 0.3481]], "relaxed_in": "r²SCAN", "starting_structure": "a calculated one from the Alexandria database"}, "values": {"bulk_modulus_GPa": 68.0, "shear_modulus_GPa": 35.5, "young_modulus_GPa": 90.8, "poisson_ratio": 0.28, "elastically_stable": true, "elastic_constants_GPa": {"C11": 107, "C12": 32.3, "C13": 55.1, "C33": 121, "C44": 45.6, "C66": 27.7}, "density_g_per_cm3": 6.1, "hydrostatic_bulk_modulus_GPa": 67.1, "bulk_modulus_bounds_GPa": [67.1, 68.9], "shear_modulus_bounds_GPa": [34.4, 36.6], "universal_anisotropy_index": 0.35, "bulk_over_shear_modulus": 1.91, "young_moduli_along_x_y_z_GPa": [81.4, 81.4, 77.7], "linear_compressibilities_along_x_y_z_per_TPa": [6.11, 6.11, 2.69], "longitudinal_sound_speed_km_per_s": 4.35, "transverse_sound_speed_km_per_s": 2.41, "mean_sound_speed_km_per_s": 2.69, "debye_temperature_K": 303, "minimum_lattice_thermal_conductivity_W_per_m_K": 0.73}, "ground_state": {"method": "r²SCAN", "program": "dft", "energy_above_hull_meV_per_atom": 111, "magnetic_order": "none"}, "run_times": {"this_property": ["r²SCAN relaxation in a fixed cell for the elastic constants, 5 runs (18 atoms, 75 k-points): from 8 s (3 steps) to 16 s (4 steps) on 16 vCPUs (AMD EPYC), summing to 67 s."]}}